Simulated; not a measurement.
{"formula": "KCdCl3", "space_group": "Pnma", "property": "surface energy and band edges", "of": {"face": "(1 0 1)", "termination": "Cl, with K at 0.82 Å beneath it as cut"}, "method": {"name": "r²SCAN+rVV10 on a slab, with HSE06 for the band edges that are marked so", "program": "dft", "known_error": "In our tests on ten faces, ionisation energies were on average 0.4 eV off in HSE06 and 0.8 in r²SCAN, and up to 1.1 and 1.7 too low (MgO), and seven faces' affinities 0.3 and 0.4 eV off on average, and up to 0.9 and 1.2; the surface energy is untested."}, "notes": ["The band edges are the crystal's own, and leave out the face's states in the gap.", "The cut isn't flat, but goes round some atoms.", "The cut breaks 17.8 K–Cl (3.19 to 3.64 Å) bonds per nm², for the two new faces together.", "The slab is bare and stoichiometric. A learned potential (PET-OMat) chose its cut and starting positions, from which r²SCAN+rVV10 relaxed it, with its middle held. A reconstruction may have been missed.", "The remaining notes are on the crystal's structure and ground state.", "The gap of a halide in r²SCAN+rVV10 is typically 25 to 35% too narrow, by our tests."], "values": {"surface_energy_J_per_m2": 0.28, "ionisation_energy_eV": 7.52, "electron_affinity_eV": 3.24, "ionisation_energy_hse06_eV": 8.08, "electron_affinity_hse06_eV": 3.01, "gap_at_face_eV": 3.89, "filled_surface_states_above_valence_top_eV": 0.4, "tensile_surface_stress_averaged_over_directions_N_per_m": 0.2, "outer_atoms_move_out_from_slab_middle_A": {"Cl": -0.05}}, "structure": {"cell": {"a": 8.687, "b": 3.985, "c": 14.473}, "sites": [["K", "4c", 0.0766, 0.25, 0.1771], ["Cd", "4c", 0.3282, 0.25, 0.9441], ["Cl", "4c", 0.2034, 0.25, 0.7873], ["Cl", "4c", 0.3372, 0.25, 0.5104], ["Cl", "4c", 0.4776, 0.25, 0.1043]], "relaxed_in": "r²SCAN+rVV10", "starting_structure": "a calculated one from the Materials Project", "slab": {"atoms": 60, "thickness_A": 22.3, "surface_cell": {"a": 3.98, "b": 16.88, "gamma": 90.0}}}, "ground_state": {"method": "r²SCAN+rVV10", "program": "dft", "energy_above_hull_meV_per_atom": 0, "magnetic_order": "none"}, "run_times": {"this_property": ["The learned potential PET-OMat, first guess at the structure, which DFT may not use (20 atoms): 10 s on 4 vCPUs (AMD EPYC).", "The learned potential PET-OMat, screening and relaxations of candidate slabs, 3 runs (at most 128 atoms): from 33 s (1 face) to 6.0 min (14 faces) on 16 vCPUs, summing to 8.6 min.", "r²SCAN+rVV10 relaxation in a fixed cell, 8 runs (cell with vacuum): from 15 s (40 atoms, 5 k-points, 5 steps) to 52 s (40 atoms, 10 k-points, 6 steps) on 16 vCPUs, summing to 3.8 min.", "r²SCAN+rVV10 single point, 9 runs (cell with vacuum): from 9 s (40 atoms, 4 k-points) to 53 s (60 atoms, 12 k-points) on 16 vCPUs, summing to 3.7 min.", "r²SCAN+rVV10 single point, 6 runs (20 atoms): from 15 s (36 k-points) to 27 s (18 k-points, cell with vacuum) on 4 vCPUs (AMD EPYC), summing to 1.9 min.", "r²SCAN+rVV10 single point with band energies, 4 runs (cell with vacuum): from 64 s (60 atoms, 12 k-points, bands at 21 k-points) to 2.1 min (40 atoms, 18 k-points, bands at 26 k-points) on 16 vCPUs, summing to 5.9 min.", "r²SCAN+rVV10 single point with band energies, 2 runs (20 atoms, bands at 1 k-point): 10 s (18 k-points) and 13 s (24 k-points) on 4 vCPUs (AMD EPYC).", "HSE06 single point with band energies (20 atoms, 18 k-points, bands at 2 k-points): 23 s on 16 vCPUs (AMD EPYC).", "HSE06 single point, 4 runs (cell with vacuum): from 42 s (20 atoms, 8 k-points) to 75 s (40 atoms, 4 k-points) on 16 vCPUs, summing to 4.0 min.", "Together these used 7.2 vCPU-hours.", "These runs were for 4 cuts of its faces together."]}}